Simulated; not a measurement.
{"formula": "MnRuRhZn", "space_group": "F-43m", "property": "Bader charges", "method": {"name": "r²SCAN, with Bader's analysis of the density", "program": "our DFT code", "known_error": "In our tests on over 100 crystals, our DFT code's and VASP's mean charges of an element differed by 0.01 e in the median, and by about 0.3 e at most, in perchlorates, where our DFT code's match a calculation with all the electrons."}, "notes": ["A Bader charge is not an oxidation state: in a salt it's usually smaller, and in an alloy it also counts how the atoms share the space.", "Our own script averages the atoms' charges, and gives any maximum of the density on a bond between two like atoms of a non-metal or metalloid to those atoms.", "Electrons between the atoms, as in an electride, count as an atom's unless the density has a maximum there.", "The remaining notes are on the crystal's structure and ground state.", "r²SCAN can give a metal moments that are too large, or that the real one lacks, and can choose the wrong order."], "values": {"mean_charges_e": {"Mn": 0.79, "Ru": -0.46, "Rh": -0.66, "Zn": 0.33}, "mean_basin_volumes_Å3": {"Mn": 10.0, "Ru": 16.3, "Rh": 16.3, "Zn": 10.5}}, "structure": {"cell": {"a": 5.964}, "sites": [["Mn", "4a", 0, 0, 0], ["Ru", "4c", 0.25, 0.25, 0.25], ["Rh", "4d", 0.75, 0.75, 0.75], ["Zn", "4b", 0.5, 0.5, 0.5]], "relaxed_in": "r²SCAN", "starting_structure": "a calculated one from the Alexandria database"}, "ground_state": {"method": "r²SCAN", "program": "our DFT code", "energy_above_hull_meV_per_atom": 63, "magnetic_order": "antiferromagnetic"}, "run_times": {"this_property": ["Our DFT code, r²SCAN single point with Bader charges (8 atoms, 864 k-points, spin-polarised): 47 s on 4 vCPUs (AMD EPYC)."]}}